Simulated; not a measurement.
{"formula": "Cu2Mn3O8", "space_group": "C2/m", "property": "effective masses", "method": {"name": "r²SCAN+U without spin–orbit coupling or phonons, as the bare bands' conductivity masses, averaged over each edge's carriers at 300 K", "program": "The DFT code and BoltzTraP2 26.3.1"}, "notes": ["A carrier's mass is the harmonic mean over directions.", "The distance to the next band is the least at one k-point, among the states within 0.1 eV of the edge.", "The moments are held in their order, which a real crystal may have lost at 300 K. Another order, even of nearly the same energy, can halve or double a heavy mass.", "These masses can depend strongly on the U, and with the same U two codes differed by a quarter in one of our tests. Real carriers in such a crystal may hop as small polarons, which are left out.", "The remaining notes are on the crystal's structure and ground state.", "r²SCAN binds monovalent Cu in oxides too weakly against divalent Cu and the metal, by about 0.1 eV for each Cu atom in our test against measurement. So it makes Cu₂O unstable against CuO and Cu, though the real one is stable.", "r²SCAN+U can choose the wrong magnetic order, or give one to a crystal that really has none."], "caution": "Some of these results are doubtful; see the notes after them.", "values": {"electron_mass_mₑ": 4.0, "electron_masses_by_direction_mₑ": {"at 40° from the normal to the ab plane": 2.4, "along b": 3.4, "at 40° from a": 39}, "electron_density_of_states_mass_mₑ": 5.5, "effective_density_of_conduction_states_at_300_K_per_cm3": 3.2e+20, "distance_to_the_next_conduction_band_of_its_spin_eV": 0.09, "hole_mass_mₑ": 8.9, "hole_masses_by_direction_mₑ": {"along b": 6.0, "normal to the bc plane": 7.0, "along c": 34}, "hole_density_of_states_mass_mₑ": 8.3, "effective_density_of_valence_states_at_300_K_per_cm3": 6e+20, "distance_to_the_next_valence_band_of_its_spin_eV": 0.14}, "structure": {"cell": {"a": 9.599, "b": 5.636, "c": 4.934, "beta": 100.83}, "sites": [["Cu", "4i", 0.2825, 0, 0.9331], ["Mn", "2a", 0, 0, 0], ["Mn", "4h", 0, 0.258, 0.5], ["O", "4i", 0.1006, 0, 0.362], ["O", "4i", 0.3973, 0, 0.6155], ["O", "8j", 0.1193, 0.2283, 0.8639]], "relaxed_in": "r²SCAN+U (U = 1.7 eV on Mn)", "starting_structure": "a measured one from the Crystallography Open Database"}, "ground_state": {"method": "r²SCAN+U", "program": "dft", "energy_above_hull_meV_per_atom": 12, "magnetic_order": "antiferromagnetic", "kind_of_order_is_decided_in_this_method": false}, "notes_on_the_results": {"notes": ["HSE06 puts a band edge in another valley, so the masses may differ from these.", "The gap of these bands, 0.77 eV, is well under HSE06's, 2.87, but HSE06 can overstate the gaps of such compounds, so either may be the nearer.", "The magnetic cell is twice as large as the crystal's primitive cell. That folds the bands, so the next band can be the same one, brought from another wavevector.", "The remaining notes are on the crystal's structure and ground state.", "The magnetic order is undecided, since the states that were compared may fill their orbitals differently.", "The crystal has moments on Cu, which has no U, and in our tests on such compounds the gap in r²SCAN+U was typically a third of HSE06's."], "on_the_method": {"known_error": "We have no test on magnets or on bands as narrow as its electrons' and holes', whose masses depend strongly on the functional and the U, and whose real carriers often hop as small polarons."}}, "run_times": {"this_property": ["r²SCAN+U single point with band energies, 5 runs (26 atoms, 168 k-points, spin-polarised): from 48 s (bands at 66 k-points) to 3.9 min (bands at 320 k-points) on 16 vCPUs, summing to 9.0 min.", "BoltzTraP2, band interpolation and Boltzmann transport (26 atoms, 10 bands, 584 irreducible k-points): 9 s on 4 vCPUs (AMD EPYC).", "Together these used 2.4 vCPU-hours."]}}